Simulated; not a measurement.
{"subject": "Segregation of Cl to the coincidence interface of Ir(111) with N-terminated WC-type TaN(0001)", "series": ["Guests at the coincidence interface of Ir(111) with N-terminated WC-type TaN(0001), in which the guest changes", "Cl at the interfaces of Ir (fcc), in which the other material or the faces that meet changes"], "method": "Plane-wave PAW r²SCAN, at a cutoff of 570 eV, with no spin–orbit coupling, zero-point energy or entropy. The periodic cell has 184 sites and one guest for every 1.02 nm² of the interface, 10.9 Å from its images. Its size is fixed, and its second interface, whose atoms are held, is 12.8 Å away across the Ir. The learned potential PET-MAD proposed forms at the interface from 106 starts. r²SCAN relaxed 6 of those forms, mostly the likeliest to be lowest. The perfect crystal, in a cell of 108 sites, was searched likewise. The starts had the guest both on sites and in holes, and an atom that it replaces goes to the perfect crystal. A guest beside a vacancy wasn't tried, and a large one may lie lower there. Nor was it tried on the sites of the TaN or inside that, where it may lie lower. Relaxations ran to 0.015 eV/Å, looser than the program's default, on 4 k-points with a Gaussian smearing of 0.25 eV. Each energy is a single point on 25 k-points, at a smearing of 0.15 eV, with a search for lower electronic states, extrapolated to no smearing. In those the program solves a few k-points and interpolates to the rest, which isn't its default, and the search's trials take a coarser mesh. The other cells' meshes are about as dense. The other methods are such single points on r²SCAN's lowest structures, scaled to their own volume of Ir: PBEsol (480 eV, lengths × 0.9959) and RPBE (480 eV, lengths × 1.011). Neighbours are an element's atoms up to 1.25 times as far as its nearest. A segregation energy is a form's energy less that of the guest's lowest form in the perfect crystal, so a negative one means that the interface binds it. Whether the guest would dissolve or precipitate isn't tested.", "known_errors": "In our tests on 6 cases at interfaces, twice the area moved the lowest segregation energy by 0.04 eV on average (8% of the mean size, and at most 0.11 eV), and the change in the work of separation by 0.07 eV on average (8% of the mean size, and at most 0.18 eV). Harder searches on other potentials found a form over 0.05 eV lower, in the bulk or at the interface, in none of 20 random cases, and on the faces in 4 of 20. None of those tests had a compound wire or SiO2. ", "lab_check": "Too few measurements could be compared to pass or fail our segregation energies at interfaces. Against the only one, a loosely measured enthalpy at Al's interface with Al₂O₃, r²SCAN bound the guest too weakly, by 57% of the measured size.", "clean_interface": {"method": "r²SCAN", "surface_cells_of_wire_and_partner": [16, 13], "angle_between_their_shortest_lattice_vectors_deg": 13.9, "wire_strain_percent": 0, "partner_principal_strains_percent": [2.7, 2.7], "wire_thickness_A": 12.8, "partner_thickness_A": 10.0, "wire_atoms_in_a_full_layer": 16, "wire_atoms_added_at_the_interface": -3, "wires_outer_layers": [{"atoms": 13, "spacing_from_the_partners_first_layer_A": 1.84}], "pairs_across_the_interface": {"Ir-N": {"shortest_A": 1.97, "within_2.54_A": {"pairs_per_nm2": 12.7, "mean_A": 1.99}}, "Ir-Ta": {"shortest_A": 3.02, "within_3.73_A": {"pairs_per_nm2": 28.3, "mean_A": 3.42}}}, "work_of_separation_J_m2": 2.95, "parted_face": "The faces keep the interface's own arrangement or number of atoms, so they aren't both perfect.", "work_of_adhesion_against_a_perfect_face_J_m2": 2.29, "work_of_parting_one_layer_within_the_wire_J_m2": 4.73, "found_by": "learned potentials' searches over translations and the number of the wire's atoms, with the lowest forms relaxed in r²SCAN. The orientation and termination were chosen, and the interface was kept sharp."}, "in_the_perfect_crystal": [{"form": "in place of Ir", "r²SCAN": {"site_without_the_guest": {"neighbours": "12 Ir at a mean 2.72 Å", "Voronoi_volume_A3": 14.2}, "guest_off_that_site_A": 0.6, "guest_to_neighbours_A": {"Ir": [2.34, 2.34, 2.34, 2.84, 2.84, 2.84, 2.84, 2.84, 2.84]}, "guest_Voronoi_volume_A3": 14.7, "largest_move_of_the_host_A": 0.09, "guest_Bader_charge_e": -0.31}}], "at_the_interface": [{"form": "in place of Ir, 1.0 Å from the plane (the roomiest site)", "such_places_per_nm2": 0.98, "r²SCAN": {"site_without_the_guest": {"neighbours": "1 N at a mean 2.02 Å and 6 Ir at a mean 2.71 Å", "Voronoi_volume_A3": 15.9}, "guest_off_that_site_A": 1.18, "guest_to_neighbours_A": {"N": [2.14], "Ir": [2.23]}, "guest_Voronoi_volume_A3": 20.5, "largest_move_of_the_host_A": 0.32, "guest_Bader_charge_e": -0.3, "segregation_energy_eV": -3.92}}, {"form": "interstitial, 1.1 Å from the plane", "such_places_per_nm2": 0.98, "r²SCAN": {"nearest_site_of_the_clean_cell_A": 2.09, "guest_to_neighbours_A": {"Ir": [2.27, 2.3, 2.47, 2.8], "N": [2.42, 2.9]}, "guest_Voronoi_volume_A3": 16.4, "largest_move_of_the_host_A": 0.33, "guest_Bader_charge_e": -0.32, "segregation_energy_eV": -2.98}}, {"form": "in place of Ir, 1.0 Å from the plane", "such_places_per_nm2": 0.98, "r²SCAN": {"site_without_the_guest": {"neighbours": "1 N at a mean 2.00 Å and 7 Ir at a mean 2.72 Å", "Voronoi_volume_A3": 15.0}, "guest_off_that_site_A": 1.05, "guest_to_neighbours_A": {"Ir": [2.26, 2.31], "N": [2.29]}, "guest_Voronoi_volume_A3": 17.5, "largest_move_of_the_host_A": 0.21, "guest_Bader_charge_e": -0.28, "segregation_energy_eV": -2.98}}, {"form": "interstitial, 1.1 Å from the plane", "such_places_per_nm2": 0.98, "r²SCAN": {"nearest_site_of_the_clean_cell_A": 2.17, "guest_to_neighbours_A": {"Ir": [2.31, 2.32, 2.45, 2.82], "N": [2.58, 2.69, 2.94]}, "guest_Voronoi_volume_A3": 16.4, "largest_move_of_the_host_A": 1.93, "guest_Bader_charge_e": -0.33, "segregation_energy_eV": -2.95}}, {"form": "interstitial, with an atom of Ir pushed out of its site, 1.1 Å from the plane", "such_places_per_nm2": 0.98, "r²SCAN": {"site_without_the_guest": {"neighbours": "1 N at a mean 1.99 Å and 7 Ir at a mean 2.71 Å", "Voronoi_volume_A3": 14.8}, "guest_to_the_pushed_atom_A": 3.16, "guest_off_that_site_A": 1.62, "guest_to_neighbours_A": {"Ir": [2.25, 2.3, 2.4], "N": [2.49, 2.7, 3.04]}, "guest_Voronoi_volume_A3": 16.3, "largest_move_of_the_host_but_for_the_pushed_atom_A": 0.22, "guest_Bader_charge_e": -0.32, "segregation_energy_eV": -2.46}}], "lowest_form": {"segregation_energy_eV": {"r²SCAN": -3.92, "PBEsol": -3.64, "RPBE": -3.78}, "agreement": "The methods agree on the sign. In r²SCAN, PBEsol and RPBE the interface binds the guest. They span 0.28 eV, or 7% of the largest."}, "cohesion": {"method": "The cell is parted between its two materials by 13 Å of vacuum, with a dipole correction, and relaxed. The change in the work of separation is the guest's energy on the faces less that in its lowest form at the interface (Rice and Wang's measure), so a positive one strengthens it and a negative one embrittles it. This is ideal brittle parting, with no plasticity, and it matters only as far as the guest gathers there. r²SCAN relaxed 8 forms on the faces, all but one from the potential. Some places that would also draw an added Ir atom out of the perfect crystal aren't counted for an added guest. The two materials stay joined at the cell's second interface.", "lab_check": "This sort missed its lab check, of the sign of a guest's effect on adhesion. With the guest in the lowest form that counted on either face, r²SCAN (in some cases r²SCAN+rVV10) had the right sign in 12 of 13 cases where it lowers a measured adhesion, and in 6 of 11 where it raises one (3 of 11 before we found values on oxides' faces unsound, and stopped counting them). With the guest kept on the wire's face those were 9 of 13 and 9 of 11. Most of the measurements are loose, and a bare face can be far more reactive than a real one.", "doubts": ["Some of these results are doubtful; see the notes after them."], "with_the_guest_on_the_face_of_the_wire": {"form": "added, 1.9 Å beyond the outermost plane of the face of Ir", "r²SCAN": {"guest_to_neighbours_A": {"Ir": [2.36, 2.36]}, "largest_move_of_the_host_A": 0.08, "guest_Bader_charge_e": -0.39, "change_in_work_function_eV": 0.01, "segregation_energy_eV": -7.08}, "change_in_work_of_separation_eV_per_guest": {"r²SCAN": -3.16, "PBEsol": -3.14, "RPBE": -2.97}, "at_this_coverage": {"r²SCAN": {"J_m2": -0.49, "percent_of_the_clean_work": -16.8}}, "agreement": "The methods agree on the sign. In r²SCAN, PBEsol and RPBE it lowers the work of this parting, which isn't the easiest. They span 0.19 eV, or 6% of the largest."}, "with_the_guest_on_the_face_of_the_other_material": {"form": "added, on an atom of Ta that has come out through the N layer of the face of TaN", "r²SCAN": {"guest_to_neighbours_A": {"Ta": [2.28]}, "largest_move_of_the_host_A": 0.1, "guest_Bader_charge_e": -0.55, "change_in_work_function_eV": 0.75, "segregation_energy_eV": -8.21}, "change_in_work_of_separation_eV_per_guest": {"r²SCAN": -4.3, "PBEsol": -4.04, "RPBE": -4.22}, "at_this_coverage": {"r²SCAN": {"J_m2": -0.67, "percent_of_the_clean_work": -22.8}}, "agreement": "The methods agree on the sign. In r²SCAN, PBEsol and RPBE it lowers the work of separation of the interface. They span 0.26 eV, or 6% of the largest."}, "notes_on_the_results": {"doubts": ["Relaxed again without the guest, the host of the form on the TaN ends in another form, 0.41 eV below the clean parted cell in r²SCAN. The guest's energies there count from that host, whose final single point has forces of up to 0.54 eV/Å. If it takes that form only once the guest has gone, they're too high by as much.", "In r²SCAN, on the faces, the cell without the guest is magnetic, which may be an artefact.", "So its faces are metastable, and the value of a guest that disturbs them is unsure by up to about 0.5 eV."]}}, "structure": {"about": "The lowest form at the interface, relaxed in r²SCAN, in Å, from the guest outwards. The interface is normal to z.", "cell": [[10.875, 0.0, 0.0], [-5.437, 9.418, 0.0], [-0.442, 0.39, 22.833]], "atoms": "Cl 0.00 0.00 0.00; N -0.02 -0.06 2.14; Ir 0.03 0.01 -2.23; Ir -2.63 1.75 0.05; Ir -0.19 -3.19 0.06; Ir 2.89 1.40 0.06; Ir -2.65 0.04 -2.07; Ir 1.41 2.30 -2.06; Ir 1.34 -2.34 -2.07; Ir -1.37 -2.34 -2.09; Ir -1.30 2.39 -2.09; Ir 2.76 -0.04 -2.09; Ta 1.21 1.16 3.12; N 0.85 2.86 1.90; N 2.86 0.76 1.94; N -2.17 2.02 1.95; Ta -1.69 0.38 3.11; Ta 0.42 -1.74 3.11; N -2.97 -0.77 1.90; N 2.08 -2.27 1.91; N -0.74 -2.98 1.95; Ir -3.86 -0.72 0.11; Ir 1.35 3.68 0.14; Ir 2.56 -3.02 0.12; Ir -1.30 4.14 0.09; Ir -2.94 -3.24 0.10; Ir 4.30 -0.96 0.09; Ta -0.86 3.29 3.05; Ir -1.33 0.81 -4.33; Ir 0.03 -1.57 -4.33; Ta 3.31 -1.01 3.04; Ir 1.41 0.80 -4.32; N -0.02 -0.08 4.66; Ta -2.51 -2.48 3.04; Ir -4.05 -2.34 -2.07; Ir -4.03 2.38 -2.12; Ir -0.01 -4.71 -2.12; Ir 4.10 -2.38 -2.07; Ir -2.68 -1.55 -4.29; Ir 0.05 3.15 -4.29; Ir 2.75 -1.57 -4.29; N 0.80 2.84 4.57; N 2.90 0.66 4.58; N -2.12 2.10 4.58; N -2.95 -0.82 4.55; N 2.08 -2.24 4.56; Ta 2.06 4.07 3.07; Ta 4.15 1.87 3.13; N 4.97 -1.53 1.88; N -0.86 -2.98 4.58; Ta -3.78 2.58 3.13; Ir -5.33 1.54 0.04; Ta -4.65 -0.33 3.05; Ta 2.53 -3.93 3.06; Ta -0.43 -4.65 3.13; N -5.08 1.41 2.00; Ir -4.09 3.98 0.04; Ir -5.38 -0.03 -2.09; Ir 2.76 -4.67 -2.09; Ir -4.03 0.80 -4.32; Ir -2.67 3.16 -4.32; Ir -1.33 -3.92 -4.31; Ir 1.39 -3.91 -4.30; Ir 2.76 3.14 -4.31; Ir 4.12 0.78 -4.32; Ta 1.22 1.13 5.99; Ta -1.70 0.40 5.97; Ta 0.39 -1.77 5.98; N -4.18 4.24 2.01; N 4.20 -4.43 1.88; Ir -1.33 -0.75 -6.52; Ir 0.06 1.60 -6.51; Ir 1.42 -0.78 -6.52; Ta -0.87 3.31 5.96; Ta 3.31 -1.04 5.95; N 4.99 -1.52 4.54; Ta -2.54 -2.50 5.95; N -5.05 1.37 4.58; Ta 5.42 -3.20 3.06; Ir 4.13 -3.91 -4.29; Ir 5.48 -1.57 -4.30; Ir 0.04 -3.11 -6.53; Ir -2.67 1.60 -6.54; Ir 2.77 1.58 -6.54; N -0.03 -0.09 7.39; Ir -6.75 2.32 -2.12; Ta 2.06 4.03 5.98; Ta 4.15 1.85 5.99; Ir 5.50 -4.71 -2.06; Ta -3.79 2.58 5.98; Ta -4.63 -0.32 5.94; N -4.20 4.27 4.59; Ta 2.48 -3.94 5.96; N 4.16 -4.42 4.55; Ir -5.39 3.14 -4.33; Ir -2.68 -3.11 -6.53; Ir -4.04 -0.77 -6.54; Ir -1.30 3.93 -6.54; Ir 1.41 3.94 -6.53; Ir 4.12 -0.79 -6.53; Ir 2.78 -3.14 -6.54; Ir -6.82 3.84 0.05; N -2.11 2.10 7.36; N 2.88 0.65 7.38; N -2.96 -0.82 7.33; N 2.05 -2.25 7.36; N 0.80 2.82 7.40; N -0.88 -3.00 7.37; N -7.09 3.59 2.01; N 7.10 -3.66 1.87; Ir -5.40 1.57 -6.51; Ir -4.03 3.95 -6.50; Ta 5.40 -3.22 5.94; Ir 0.03 0.05 -8.74; Ir 6.84 -3.91 -4.29; N 4.97 -1.53 7.32; Ta -1.70 0.35 8.83; N -5.05 1.37 7.35; Ta 0.37 -1.81 8.84; Ta 1.21 1.12 8.88; Ir 5.49 -3.13 -6.53; Ir -1.30 -2.28 -8.73; Ir 1.41 -2.32 -8.71; Ir -2.68 0.05 -8.75; Ir 1.43 2.38 -8.73; Ir 2.77 -0.02 -8.75; Ir -1.32 2.39 -8.77; N 7.09 -3.70 4.55; N -7.14 3.55 4.60; Ta 3.29 -1.02 8.83; N -4.21 4.27 7.37; Ta -0.89 3.31 8.86; Ta -2.57 -2.54 8.82; N 4.15 -4.42 7.35; Ta -5.88 4.75 5.99; Ir 8.15 -4.72 -2.08; Ir 0.04 -4.68 -8.70; Ir -4.01 -2.33 -8.76; Ir -4.08 2.37 -8.73; Ta -3.77 2.57 8.83; Ta -4.63 -0.33 8.79; Ir 4.13 2.36 -8.73; Ta 2.04 4.00 8.88; Ir 4.15 -2.37 -8.75; Ta 2.45 -3.93 8.83; Ta 4.17 1.86 8.87; N -0.08 -0.19 10.01; Ir -6.76 3.95 -6.51; Ir -2.63 -4.66 -8.73; Ir 2.79 -4.72 -8.70; Ir 5.46 0.00 -8.75; N -2.09 1.99 9.97; N -3.00 -0.88 9.93; N 2.94 0.68 9.99; N 2.05 -2.17 10.00; N 0.72 2.85 10.07; N -0.99 -3.07 10.01; Ta 5.37 -3.22 8.80; N 7.07 -3.72 7.35; N -7.14 3.53 7.41; Ir 1.41 0.83 -10.86; Ir 0.09 -1.41 -10.99; Ir -1.39 0.95 -10.98; N -4.94 1.32 9.96; N 4.99 -1.47 9.93; Ir -2.65 -1.47 -10.91; Ir 5.53 -4.71 -8.76; Ir 2.79 -1.70 -10.97; Ir 0.18 3.13 -11.04; Ir 1.43 -3.89 -10.78; Ir -1.19 -3.76 -10.90; N 4.11 -4.30 10.00; N -4.09 4.21 10.05; Ta -5.87 4.71 8.88; Ir -4.13 0.83 -10.90; Ir 2.83 3.15 -10.90; Ir -2.83 3.21 -10.92; Ir 4.05 0.71 -10.99; Ir 5.50 -1.62 -10.92; Ir 4.22 -4.05 -10.93; Ir -5.49 3.19 -10.94; N 6.98 -3.69 9.96; N -7.10 3.53 10.10; Ir 6.97 -3.90 -10.93"}, "run_times": ["relaxations with the learned potential PET-MAD, which propose the guest's sites, 3 runs (108 to 184 atoms): 163 to 782 s each on 16 vCPUs (AMD EPYC, Intel Xeon).", "r²SCAN relaxation, 3 runs (108 to 109 atoms): 135 to 346 s each on 8 vCPUs (AMD EPYC).", "r²SCAN single point, with a search for lower electronic states, in the DFT code, 2 runs (108 to 184 atoms): 302 to 2,408 s each on 16 vCPUs (AMD EPYC).", "r²SCAN single point, with a search for lower electronic states, in the DFT code, 10 runs (108 to 185 atoms): 48 to 490 s each on one H100.", "PBEsol stresses of the perfect crystal, for its lattice, in the DFT code (1 atoms): 5 s on 16 vCPUs (AMD EPYC).", "PBEsol single point, with a search for lower electronic states, in the DFT code, 4 runs (108 to 184 atoms): 21 to 45 s each on one H200.", "RPBE stresses of the perfect crystal, for its lattice, in the DFT code (1 atoms): 5 s on 16 vCPUs (AMD EPYC).", "RPBE single point, with a search for lower electronic states, in the DFT code, 4 runs (108 to 184 atoms): 21 to 53 s each on one H200.", "r²SCAN relaxation, 10 runs (184 to 185 atoms): 374 to 1,498 s each on 16 vCPUs (AMD EPYC, Intel Xeon).", "r²SCAN relaxation, 12 runs (184 to 185 atoms): 16 to 65 s each on one H100.", "PBEsol single point, with a search for lower electronic states, in the DFT code, 5 runs (184 to 185 atoms): 35 to 75 s each on one H100.", "RPBE single point, with a search for lower electronic states, in the DFT code, 5 runs (184 to 185 atoms): 42 to 91 s each on one H100.", "r²SCAN relaxation (184 atoms): 28 s on one H200.", "r²SCAN single point, with a search for lower electronic states, in the DFT code (184 atoms): 321 s on one H200."]}